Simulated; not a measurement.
{"material": "amorphous Si₇₄Ba₁₅B₁₁ oxide", "nominal_atomic_percent": {"B": 3.94, "Ba": 5.37, "O": 64.22, "Si": 26.48}, "how_its_cells_were_made": "The learned potential PET-MAD-S 1.6 cooled 6 melts of about 100 atoms (starting temperature 4300 to 4500 K) at 120 K/ps, with its pressure corrected to DFT's, to 45% of their starting temperature, and then to 300 K in a few ps. VASP, in r²SCAN+rVV10 without spin, then relaxed each glass's atoms and volume at 0 K. Springs kept the hot anions from pairing. So fast a quench leaves more disorder than a real glass has, and the composition may really crystallise or unmix.", "cell": "Number 1 of 6. One cell's values scatter about the glass's.", "atoms_in_the_cell": {"B": 4, "Ba": 5, "O": 63, "Si": 26}, "structure": {"method": "A learned potential's quench, last relaxed in r²SCAN+rVV10 by our DFT code.", "cubic_cell_side_angstrom": 11.256, "positions_angstrom": {"B": [[1.38, 2.68, 9.05], [9.11, 3.2, 7.42], [7.15, 4.53, 3.69], [10.63, 8.61, 5.7]], "Ba": [[9.75, 8.63, 1.7], [8.87, 1.44, 1.99], [2.11, 0.79, 2.57], [2.09, 8.71, 11.09], [9.8, 5.43, 4.87]], "O": [[1.99, 8.3, 8.59], [6.34, 9.18, 1.69], [2.43, 7.63, 4.46], [9.27, 3.25, 11.06], [6.95, 1.35, 4.68], [8.36, 0.05, 6.53], [3.21, 3.85, 4.34], [8.05, 2.68, 6.61], [8.13, 5.59, 0.65], [0.22, 2.54, 1.92], [0.97, 7.94, 2.17], [8.28, 10.45, 3.1], [4.07, 4.64, 10.7], [2.23, 5.6, 8.41], [4.38, 4.02, 2.01], [0.37, 2.99, 9.94], [6.98, 8.49, 4.14], [11.03, 5.72, 7.66], [7.39, 9.16, 7.54], [5.73, 9.74, 10.41], [4.65, 0.5, 5.86], [9.38, 8.1, 6.0], [4.66, 0.86, 10.0], [8.07, 10.62, 0.31], [10.25, 0.85, 10.56], [1.45, 10.05, 3.72], [11.11, 8.07, 4.53], [7.32, 5.94, 3.83], [10.35, 3.31, 6.5], [0.03, 9.46, 6.51], [10.59, 5.02, 1.31], [6.47, 5.81, 9.79], [2.53, 11.18, 0.1], [6.85, 0.19, 8.7], [1.94, 4.48, 1.04], [4.05, 7.0, 9.51], [4.62, 1.85, 3.58], [2.34, 10.8, 6.82], [7.13, 6.9, 6.22], [2.36, 1.8, 9.32], [4.17, 9.24, 5.68], [9.64, 1.52, 4.8], [8.82, 7.08, 8.3], [9.98, 5.59, 10.07], [5.89, 4.1, 4.11], [4.56, 10.29, 8.1], [0.12, 0.79, 6.63], [8.19, 3.81, 3.33], [7.66, 8.03, 11.08], [10.88, 9.56, 10.96], [0.54, 10.78, 8.81], [9.44, 2.32, 8.53], [3.31, 2.32, 0.45], [5.59, 10.7, 3.6], [3.62, 7.0, 6.83], [9.28, 10.33, 8.85], [5.5, 6.6, 0.54], [1.38, 4.98, 5.87], [0.82, 4.68, 3.4], [4.93, 6.92, 4.63], [0.97, 2.52, 4.84], [1.37, 3.31, 7.84], [8.76, 4.53, 7.85]], "Si": [[10.93, 2.01, 5.72], [6.52, 7.07, 4.7], [6.96, 9.52, 0.21], [6.85, 9.76, 3.13], [2.92, 7.08, 8.29], [7.04, 6.55, 11.17], [0.57, 4.08, 1.85], [3.73, 7.71, 5.4], [0.79, 10.7, 7.22], [4.56, 3.49, 3.51], [5.45, 10.9, 9.3], [4.92, 5.96, 10.37], [3.91, 10.51, 6.64], [5.46, 0.77, 4.49], [10.53, 10.64, 9.85], [1.65, 4.0, 4.62], [3.41, 3.89, 0.71], [10.13, 2.34, 9.96], [8.15, 7.85, 7.05], [3.17, 1.14, 10.57], [9.48, 4.84, 0.15], [9.63, 5.7, 8.49], [1.16, 4.88, 7.49], [1.27, 8.48, 3.65], [8.01, 10.62, 7.94], [8.22, 1.41, 5.67]]}}, "density": {"method": "The volume that VASP's r²SCAN+rVV10 gave after the learned potential's quench.", "known_error": "It was 4% from the measured density (root mean square) in 45 oxide glasses and dense films.", "g_per_cm3": 2.87}, "thermal_conductivity": {"method": "Calculated by the harmonic theory of Allen and Feldman, in r²SCAN+rVV10 without spin, by our plane-wave PAW DFT code. That relaxed the cell's atoms again at its volume, to 0.003 eV/Å, and found its force constants by perturbation theory, at 500 eV and Γ. They were interpolated to 4×4×4 wavevectors, with the long-ranged forces of the Born charges. A mode's diffusivity sums its couplings to the others by the heat flux, and we gave that sum's delta function a Gaussian's standard deviation of 1.5 meV, which is four spacings of the lower half of the modes. The modes have Bose–Einstein statistics, and the structure is frozen at every temperature. Anharmonicity, the long free paths of sound waves, any electrons' heat and a film's interfaces are left out.", "known_error": "It usually reads low, and it failed its check on films. For about 55 bulk oxide glasses at room temperature, it gave a median 0.8 of the measured value, and 0.65 to 1.1 for eight in ten. About a quarter of those were measured as diffusivities, which we multiplied by our own heat capacities. For 19 oxide and nitride films the median was 0.8 too, but that range was 0.5 to 1.6, and it predicted the changes between one laboratory's films no better than assuming none. In–Zn and In–Ga–Zn oxides read 0.45 to 0.75, and no oxide of Hf or Zr could be checked. Other temperatures are nearly unchecked, and the cold values can be much lower still, as Si₃N₄'s was at 100 K.", "at_300_k_w_per_m_k": 0.753, "along_x_y_and_z_at_300_k_w_per_m_k": [0.846, 0.7, 0.712], "by_temperature_w_per_m_k": {"100 K": 0.387, "150 K": 0.527, "200 K": 0.626, "250 K": 0.698, "300 K": 0.753, "400 K": 0.829, "500 K": 0.877, "600 K": 0.909}}, "dielectric_response": {"method": "Perturbation theory in r²SCAN+rVV10 by our DFT code, on a shifted 2×2×2 mesh, with the ions' part from the harmonic modes at Γ. One soft mode can dominate that part in a cell.", "known_error": "These weren't themselves checked against measurements. In 356 oxide cells both constants were a median 2% above those of a method in VASP, whose static constant erred by about 25% against measured oxides. That one was 1.6 to 1.8 times too high for five of nine films with much La or Zr, and only 0.4 to 0.6 of the four highest measured constants, those of Nb₂O₅, SrTa₂O₆, LaLuO₃ and a bismuth borate.", "electronic_dielectric_constant": 2.39, "static_dielectric_constant": 5.78, "mean_born_charges_e": {"B": 2.28, "Ba": 2.55, "O": -1.68, "Si": 3.23}}, "run_times": ["r²SCAN+rVV10 relaxation, perturbation theory with a field and Allen–Feldman sums in our DFT code (98 atoms): 387 s on 16 vCPUs (AMD EPYC)."]}